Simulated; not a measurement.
{"material": "amorphous Sb₃₆Ge₃₁Se₃₃", "nominal_atomic_percent": {"Ge": 31.0, "Sb": 36.0, "Se": 33.0}, "how_its_cells_were_made": "A learned potential (a NEP) cooled 6 melts of about 100 atoms (starting temperature 1200 K) at 0.7 K/ps, under 0.3 GPa, and another, PET-MAD, annealed them. VASP, in r²SCAN+rVV10 without spin, then relaxed each glass's atoms and volume at 0 K. The melts were cooled under a load, which was chosen to bring six trial glasses near their measured densities. So fast a quench leaves more disorder than a real glass has, and the composition may really crystallise or unmix.", "cell": "Number 4 of 6. One cell's values scatter about the glass's.", "atoms_in_the_cell": {"Ge": 31, "Sb": 36, "Se": 33}, "structure": {"method": "A learned potential's quench, last relaxed in r²SCAN+rVV10 by our DFT code.", "cubic_cell_side_angstrom": 14.12, "positions_angstrom": {"Ge": [[3.75, 2.08, 10.63], [10.37, 4.6, 0.09], [3.75, 0.61, 12.7], [13.92, 6.12, 8.57], [9.3, 4.07, 2.32], [1.85, 4.78, 5.34], [1.83, 11.65, 4.13], [0.1, 10.25, 7.23], [14.11, 10.09, 0.51], [0.99, 7.95, 7.19], [2.69, 9.14, 4.02], [3.17, 3.96, 3.28], [7.0, 2.71, 9.1], [12.23, 3.01, 13.48], [4.48, 0.72, 5.09], [9.68, 5.02, 4.61], [6.78, 13.73, 0.34], [8.25, 7.62, 7.23], [14.03, 5.84, 12.3], [4.07, 10.65, 8.28], [12.06, 7.27, 6.02], [9.26, 13.04, 11.32], [5.13, 11.22, 6.06], [13.16, 12.06, 3.93], [6.99, 3.14, 2.2], [4.35, 12.63, 11.66], [3.68, 10.86, 13.16], [11.85, 9.63, 9.26], [11.1, 13.28, 1.21], [10.92, 9.7, 2.86], [1.47, 8.02, 0.36]], "Sb": [[6.41, 8.01, 13.25], [3.71, 0.66, 8.3], [10.85, 1.89, 2.8], [1.84, 12.04, 0.63], [2.62, 12.45, 9.67], [6.05, 3.19, 13.78], [11.58, 10.84, 13.93], [8.2, 4.85, 12.58], [5.52, 5.46, 6.41], [1.88, 5.68, 10.43], [6.24, 9.82, 9.69], [0.42, 2.28, 0.76], [6.68, 12.53, 10.49], [2.52, 4.25, 0.68], [10.94, 0.79, 5.52], [11.53, 6.97, 9.85], [11.34, 1.57, 9.73], [13.33, 3.19, 3.42], [3.4, 7.0, 12.85], [13.21, 4.22, 6.56], [13.86, 0.81, 4.91], [6.54, 0.17, 8.25], [0.08, 5.77, 0.87], [12.72, 12.61, 11.87], [7.73, 11.56, 5.56], [10.29, 10.52, 11.26], [10.5, 7.38, 14.0], [11.75, 11.21, 7.03], [11.07, 0.72, 12.71], [1.09, 0.08, 12.97], [7.21, 9.37, 3.66], [9.0, 7.82, 11.5], [0.71, 1.95, 7.38], [7.1, 1.24, 4.07], [5.58, 10.21, 0.82], [8.47, 10.18, 7.95]], "Se": [[6.55, 6.65, 8.59], [4.28, 12.45, 4.11], [10.83, 2.86, 7.06], [0.07, 10.06, 9.65], [13.49, 9.62, 2.88], [4.97, 8.94, 5.13], [7.87, 6.69, 0.86], [10.76, 9.36, 5.44], [12.47, 4.23, 11.4], [13.46, 0.22, 8.75], [7.48, 11.57, 13.67], [1.68, 11.91, 6.57], [7.03, 3.38, 6.73], [9.84, 13.68, 9.02], [7.94, 7.11, 4.86], [11.53, 6.32, 3.8], [2.79, 1.58, 3.51], [10.61, 12.13, 3.48], [5.49, 4.73, 3.31], [4.57, 0.26, 0.88], [5.27, 3.88, 10.28], [1.32, 7.22, 4.84], [8.95, 3.41, 10.27], [3.32, 9.2, 11.46], [7.9, 13.54, 2.39], [3.36, 8.18, 1.94], [10.21, 6.24, 7.5], [12.88, 7.94, 12.19], [3.26, 8.39, 7.92], [7.5, 1.21, 12.84], [3.27, 4.48, 7.28], [1.61, 3.13, 10.94], [13.49, 13.42, 1.91]]}}, "density": {"method": "The volume that VASP's r²SCAN+rVV10 gave after the learned potential's quench.", "known_error": "It was about 4% under the measured density in 32 chalcogenide glasses and films.", "g_per_cm3": 5.45}, "thermal_conductivity": {"method": "Calculated by the harmonic theory of Allen and Feldman, in r²SCAN+rVV10 without spin, by our plane-wave PAW DFT code. That relaxed the cell's atoms again at its volume, to 0.003 eV/Å, and found its force constants by perturbation theory, at 300 eV and Γ. They were interpolated to 4×4×4 wavevectors. The long-ranged forces of the Born charges are left out in this cell, where the filled and empty levels at that k-point, which may be a defect's, lie within 0.5 eV, and the levels there are smeared by 0.05 eV. A mode's diffusivity sums its couplings to the others by the heat flux, and we gave that sum's delta function a Gaussian's standard deviation of 0.37 meV, which is four spacings of the lower half of the modes. The modes have Bose–Einstein statistics, and the structure is frozen at every temperature. Anharmonicity, the long free paths of sound waves, any electrons' heat and a film's interfaces are left out.", "known_error": "It usually reads low, and it failed its check on changes. For about 35 chalcogenide glasses and films at room temperature, it gave a median of about 0.75 of the measured value, and 0.6 to 1.15 for eight in ten. Most bulk selenides read about 0.7, as did Ge₂Sb₂Te₅, the best-measured film, while one laboratory's films and two Te-rich glasses mostly read high. It followed the changes among bulk Ge–Ga–Se glasses, but among like tellurides it did worse than assuming none. Other temperatures are unchecked, and many such glasses soften or crystallise below 600 K.", "at_300_k_w_per_m_k": 0.177, "along_x_y_and_z_at_300_k_w_per_m_k": [0.18, 0.173, 0.177], "by_temperature_w_per_m_k": {"100 K": 0.162, "150 K": 0.171, "200 K": 0.174, "250 K": 0.176, "300 K": 0.177, "400 K": 0.178, "500 K": 0.178, "600 K": 0.178}}, "run_times": ["r²SCAN+rVV10 relaxation, perturbation theory and Allen–Feldman sums in our DFT code (100 atoms): 885 s on 16 vCPUs (AMD EPYC)."]}